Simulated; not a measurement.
{"material": "Si/Si₀.₈₄₃₇₅Ge₀.₁₅₆₂₅ on Si(110)", "family": "junctions of silicon, germanium and tin", "design": {"substrate": "Si", "face": "110", "first": "Si", "second": "Si0.84375Ge0.15625"}, "junction": "Si/Si₀.₈₄₃₇₅Ge₀.₁₅₆₂₅ on Si(110)", "substrate": "Si", "face": "110", "method": "VASP. Each layer is strained to the substrate's lattice and relaxed in r²SCAN+rVV10. Its band edges are HSE06's, plus the shift that spin–orbit coupling gives the valence edge in r²SCAN. A superlattice of the two, relaxed in r²SCAN, lines them up. An alloy's conduction edge is the centre of its lowest unfolded valley. Its valence edge comes from the centre of its cell's three top levels, split again by the standard three-band formula, with its parents' calculated splitting under this strain and the cell's own strength of spin–orbit coupling.", "check_against_measurements": {"summary": "Against 19 measured junctions on (001), the barrier for holes missed by 0.10 eV on average, which passed narrowly. Most were measured by only one laboratory each, 17 have pure silicon as one side, and only three differ in tin, by up to 10%. The four barriers for electrons all join silicon to alloys with at most 35% germanium, so those in germanium-rich or tin alloys are unchecked, as are junctions of germanium with its tin alloys, the (110) face and the gaps.", "properties": {"barrier for holes": {"bar": "met", "least_change_taken_as_resolved": "0.2 eV"}, "barrier for electrons": {"bar": "missed, with only four measured junctions against the six needed, though those were 0.05 eV off on average", "least_change_taken_as_resolved": "0.2 eV"}}}, "limits": "The atoms are at rest and the interfaces abrupt. Each layer is taken as coherent and uniform, whether or not it could be grown so. This method's gaps are mostly too small, by up to about 0.3 eV in cubic III–V compounds, 0.5 in cubic II–VI ones and 0.9 in ZnO, so it can close a narrow gap that is really open. Against the centre of the top levels in cells of 256 atoms, in r²SCAN without spin–orbit coupling, an alloy's valence edge was mostly within 0.04 eV, but up to 0.12 too low in alloys of very unlike anions, whose highest, partly localised level lay up to 0.18 above it. The small cell also mixes the valleys, so the conduction edge can lie 0.3 eV above the cell's lowest level, and is then uncertain by about 0.1.", "definition": "A barrier is the step in energy that a carrier meets in passing from the first layer into the second, as the mean of the superlattice's two interfaces. For electrons it is the second layer's conduction edge less the first's, and for holes the first layer's valence edge less the second's.", "barriers_eV": {"HSE06": {"electrons": 0.041, "holes": -0.163}, "HSE06 with spin–orbit coupling": {"electrons": 0.041, "holes": -0.171}}, "alignment_as_calculated": "of type II, with electrons in the first layer and holes in the second, whose edges lie 0.95 eV apart, though its smaller barrier is near enough to zero for the method's error to change the type", "first_layer": {"material": "Si", "cell": "four atoms", "unstrained_a_by_Vegards_law_A": 5.432, "mean_strain_in_plane_percent": 0.0, "strain_along_growth_axis_percent": -0.0, "mean_tensile_stress_in_plane_GPa": 0.0, "mean_bond_lengths_A": {"Si–Si": 2.352}, "band_gap_eV": {"HSE06": 1.138, "HSE06 with spin–orbit coupling": 1.123}, "HSE06_valleys_above_conduction_edge_eV": {"Δ": [-0.0, -0.0, 0.0], "X": [0.15, 0.15, 0.15], "L": [1.1, 1.1, 1.1, 1.1], "Γ": [2.18]}, "r2SCAN_splitting_of_top_two_valence_bands_eV": 0.0, "structure_before_relaxing": {"cell_A": [[3.841, 0.0, 0.0], [0.0, 5.432, 0.0], [0.0, 0.0, 3.841]], "symbols": ["Si", "Si", "Si", "Si"], "positions_A": [[0.0, 0.0, 0.96], [0.0, 1.358, 2.881], [1.92, 2.716, 2.881], [1.92, 4.074, 0.96]]}, "structure_after_relaxing": {"cell_A": [[3.841, 0.0, 0.0], [0.0, 5.432, 0.0], [0.0, 0.0, 3.841]], "symbols": ["Si", "Si", "Si", "Si"], "positions_A": [[0.0, 0.0, 0.96], [0.0, 1.358, 2.881], [1.92, 2.716, 2.881], [1.92, 4.074, 0.96]]}}, "second_layer": {"material": "Si0.84375Ge0.15625", "cell": "one special quasirandom structure of 32 atoms", "unstrained_a_by_Vegards_law_A": 5.466, "mean_strain_in_plane_percent": -0.62, "strain_along_growth_axis_percent": 0.2, "mean_tensile_stress_in_plane_GPa": -1.2, "mean_bond_lengths_A": {"Ge–Ge": 2.423, "Si–Ge": 2.382, "Si–Si": 2.348}, "band_gap_eV": {"HSE06": 1.017, "HSE06 with spin–orbit coupling": 0.993}, "HSE06_valleys_above_conduction_edge_eV": {"Δ": [0.05, 0.05, 0.0], "X": [0.14, 0.13, 0.08], "L": [1.02, 1.02, 0.92, 0.93], "Γ": [2.12]}, "splitting_of_top_two_valence_bands_from_its_parents_under_this_strain_eV": 0.04, "small_cells_own_highest_level_above_the_valence_edge_eV": -0.005, "structure_before_relaxing": {"cell_A": [[7.682, 0.0, 0.0], [0.0, 10.864, 0.0], [0.0, 0.0, 7.759]], "symbols": ["Si", "Si", "Si", "Si", "Ge", "Si", "Si", "Si", "Si", "Si", "Si", "Si", "Si", "Si", "Si", "Si", "Si", "Si", "Si", "Ge", "Si", "Ge", "Si", "Si", "Si", "Si", "Si", "Ge", "Si", "Si", "Si", "Ge"], "positions_A": [[0.0, 0.0, 0.97], [0.0, 1.358, 2.91], [1.92, 2.716, 2.91], [1.92, 4.074, 0.97], [0.0, 0.0, 4.849], [0.0, 1.358, 6.789], [1.92, 2.716, 6.789], [1.92, 4.074, 4.849], [0.0, 5.432, 0.97], [0.0, 6.79, 2.91], [1.92, 8.148, 2.91], [1.92, 9.506, 0.97], [0.0, 5.432, 4.849], [0.0, 6.79, 6.789], [1.92, 8.148, 6.789], [1.92, 9.506, 4.849], [3.841, 0.0, 0.97], [3.841, 1.358, 2.91], [5.762, 2.716, 2.91], [5.762, 4.074, 0.97], [3.841, 0.0, 4.849], [3.841, 1.358, 6.789], [5.762, 2.716, 6.789], [5.762, 4.074, 4.849], [3.841, 5.432, 0.97], [3.841, 6.79, 2.91], [5.762, 8.148, 2.91], [5.762, 9.506, 0.97], [3.841, 5.432, 4.849], [3.841, 6.79, 6.789], [5.762, 8.148, 6.789], [5.762, 9.506, 4.849]]}, "structure_after_relaxing": {"cell_A": [[7.682, 0.0, 0.0], [0.0, 10.864, 0.0], [0.0, 0.0, 7.745]], "symbols": ["Si", "Si", "Si", "Si", "Ge", "Si", "Si", "Si", "Si", "Si", "Si", "Si", "Si", "Si", "Si", "Si", "Si", "Si", "Si", "Ge", "Si", "Ge", "Si", "Si", "Si", "Si", "Si", "Ge", "Si", "Si", "Si", "Ge"], "positions_A": [[0.024, 0.023, 0.969], [0.01, 1.38, 2.884], [1.923, 2.734, 2.901], [1.92, 4.082, 0.972], [0.029, 0.02, 4.841], [0.011, 1.381, 6.798], [1.901, 2.754, 6.78], [1.917, 4.076, 4.837], [0.027, 5.455, 0.971], [0.011, 6.782, 2.908], [1.921, 8.148, 2.904], [1.918, 9.501, 0.972], [0.004, 5.434, 4.837], [0.011, 6.783, 6.774], [1.925, 8.154, 6.777], [1.94, 9.479, 4.837], [3.817, 0.002, 0.992], [3.829, 1.358, 2.907], [5.758, 2.703, 2.925], [5.762, 4.08, 0.972], [3.813, -0.004, 4.816], [3.83, 1.358, 6.774], [5.781, 2.723, 6.757], [5.765, 4.074, 4.837], [3.814, 5.449, 0.968], [3.83, 6.777, 2.904], [5.762, 8.101, 2.9], [5.765, 9.498, 0.972], [3.837, 5.428, 4.841], [3.83, 6.777, 6.777], [5.758, 8.107, 6.781], [5.74, 9.476, 4.837]]}}, "superlattice_before_relaxing": {"cell_A": [[7.682, 0.0, 0.0], [0.0, 10.864, 0.0], [0.0, 0.0, 30.854]], "symbols": ["Si", "Si", "Si", "Si", "Si", "Si", "Si", "Si", "Si", "Si", "Si", "Si", "Si", "Si", "Si", "Si", "Si", "Si", "Si", "Si", "Si", "Si", "Si", "Si", "Si", "Si", "Si", "Si", "Si", "Si", "Si", "Si", "Si", "Si", "Si", "Si", "Si", "Si", "Si", "Si", "Si", "Si", "Si", "Si", "Si", "Si", "Si", "Si", "Si", "Si", "Si", "Si", "Si", "Si", "Si", "Si", "Si", "Si", "Si", "Si", "Si", "Si", "Si", "Si", "Si", "Si", "Si", "Si", "Ge", "Si", "Si", "Si", "Si", "Si", "Si", "Si", "Si", "Si", "Si", "Si", "Si", "Si", "Si", "Ge", "Si", "Ge", "Si", "Si", "Si", "Si", "Si", "Ge", "Si", "Si", "Si", "Ge", "Si", "Si", "Si", "Si", "Ge", "Si", "Si", "Si", "Si", "Si", "Si", "Si", "Si", "Si", "Si", "Si", "Si", "Si", "Si", "Ge", "Si", "Ge", "Si", "Si", "Si", "Si", "Si", "Ge", "Si", "Si", "Si", "Ge"], "positions_A": [[0.0, 0.0, 0.96], [0.0, 1.358, 2.881], [1.92, 2.716, 2.881], [1.92, 4.074, 0.96], [0.0, 0.0, 4.801], [0.0, 1.358, 6.722], [1.92, 2.716, 6.722], [1.92, 4.074, 4.801], [0.0, 0.0, 8.642], [0.0, 1.358, 10.563], [1.92, 2.716, 10.563], [1.92, 4.074, 8.642], [0.0, 0.0, 12.483], [0.0, 1.358, 14.404], [1.92, 2.716, 14.404], [1.92, 4.074, 12.483], [0.0, 5.432, 0.96], [0.0, 6.79, 2.881], [1.92, 8.148, 2.881], [1.92, 9.506, 0.96], [0.0, 5.432, 4.801], [0.0, 6.79, 6.722], [1.92, 8.148, 6.722], [1.92, 9.506, 4.801], [0.0, 5.432, 8.642], [0.0, 6.79, 10.563], [1.92, 8.148, 10.563], [1.92, 9.506, 8.642], [0.0, 5.432, 12.483], [0.0, 6.79, 14.404], [1.92, 8.148, 14.404], [1.92, 9.506, 12.483], [3.841, 0.0, 0.96], [3.841, 1.358, 2.881], [5.762, 2.716, 2.881], [5.762, 4.074, 0.96], [3.841, 0.0, 4.801], [3.841, 1.358, 6.722], [5.762, 2.716, 6.722], [5.762, 4.074, 4.801], [3.841, 0.0, 8.642], [3.841, 1.358, 10.563], [5.762, 2.716, 10.563], [5.762, 4.074, 8.642], [3.841, 0.0, 12.483], [3.841, 1.358, 14.404], [5.762, 2.716, 14.404], [5.762, 4.074, 12.483], [3.841, 5.432, 0.96], [3.841, 6.79, 2.881], [5.762, 8.148, 2.881], [5.762, 9.506, 0.96], [3.841, 5.432, 4.801], [3.841, 6.79, 6.722], [5.762, 8.148, 6.722], [5.762, 9.506, 4.801], [3.841, 5.432, 8.642], [3.841, 6.79, 10.563], [5.762, 8.148, 10.563], [5.762, 9.506, 8.642], [3.841, 5.432, 12.483], [3.841, 6.79, 14.404], [5.762, 8.148, 14.404], [5.762, 9.506, 12.483], [0.024, 0.023, 16.333], [0.01, 1.38, 18.248], [1.923, 2.734, 18.265], [1.92, 4.082, 16.336], [0.029, 0.02, 20.205], [0.011, 1.381, 22.162], [1.901, 2.754, 22.144], [1.917, 4.076, 20.201], [0.027, 5.455, 16.335], [0.011, 6.782, 18.272], [1.921, 8.148, 18.268], [1.918, 9.501, 16.336], [0.004, 5.434, 20.201], [0.011, 6.783, 22.138], [1.925, 8.154, 22.141], [1.94, 9.479, 20.201], [3.817, 0.002, 16.356], [3.829, 1.358, 18.271], [5.758, 2.703, 18.289], [5.762, 4.08, 16.336], [3.813, 10.86, 20.18], [3.83, 1.358, 22.138], [5.781, 2.723, 22.121], [5.765, 4.074, 20.201], [3.814, 5.449, 16.332], [3.83, 6.777, 18.268], [5.762, 8.101, 18.264], [5.765, 9.498, 16.336], [3.837, 5.428, 20.205], [3.83, 6.777, 22.141], [5.758, 8.107, 22.145], [5.74, 9.476, 20.201], [0.024, 0.023, 24.078], [0.01, 1.38, 25.993], [1.923, 2.734, 26.01], [1.92, 4.082, 24.081], [0.029, 0.02, 27.95], [0.011, 1.381, 29.907], [1.901, 2.754, 29.89], [1.917, 4.076, 27.947], [0.027, 5.455, 24.081], [0.011, 6.782, 26.017], [1.921, 8.148, 26.013], [1.918, 9.501, 24.081], [0.004, 5.434, 27.947], [0.011, 6.783, 29.883], [1.925, 8.154, 29.886], [1.94, 9.479, 27.946], [3.817, 0.002, 24.101], [3.829, 1.358, 26.016], [5.758, 2.703, 26.034], [5.762, 4.08, 24.081], [3.813, 10.86, 27.926], [3.83, 1.358, 29.883], [5.781, 2.723, 29.867], [5.765, 4.074, 27.947], [3.814, 5.449, 24.077], [3.83, 6.777, 26.014], [5.762, 8.101, 26.009], [5.765, 9.498, 24.081], [3.837, 5.428, 27.95], [3.83, 6.777, 29.886], [5.758, 8.107, 29.891], [5.74, 9.476, 27.946]]}, "superlattice_after_relaxing": {"cell_A": [[7.682, 0.0, 0.0], [0.0, 10.864, 0.0], [0.0, 0.0, 30.854]], "symbols": ["Si", "Si", "Si", "Si", "Si", "Si", "Si", "Si", "Si", "Si", "Si", "Si", "Si", "Si", "Si", "Si", "Si", "Si", "Si", "Si", "Si", "Si", "Si", "Si", "Si", "Si", "Si", "Si", "Si", "Si", "Si", "Si", "Si", "Si", "Si", "Si", "Si", "Si", "Si", "Si", "Si", "Si", "Si", "Si", "Si", "Si", "Si", "Si", "Si", "Si", "Si", "Si", "Si", "Si", "Si", "Si", "Si", "Si", "Si", "Si", "Si", "Si", "Si", "Si", "Si", "Si", "Si", "Si", "Ge", "Si", "Si", "Si", "Si", "Si", "Si", "Si", "Si", "Si", "Si", "Si", "Si", "Si", "Si", "Ge", "Si", "Ge", "Si", "Si", "Si", "Si", "Si", "Ge", "Si", "Si", "Si", "Ge", "Si", "Si", "Si", "Si", "Ge", "Si", "Si", "Si", "Si", "Si", "Si", "Si", "Si", "Si", "Si", "Si", "Si", "Si", "Si", "Ge", "Si", "Ge", "Si", "Si", "Si", "Si", "Si", "Ge", "Si", "Si", "Si", "Ge"], "positions_A": [[-0.0, -0.001, 0.96], [-0.001, 1.354, 2.882], [1.92, 2.711, 2.878], [1.918, 4.082, 0.966], [-0.0, -0.001, 4.803], [0.0, 1.358, 6.722], [1.92, 2.716, 6.72], [1.92, 4.072, 4.798], [0.0, -0.001, 8.642], [-0.0, 1.358, 10.561], [1.92, 2.715, 10.563], [1.92, 4.073, 8.642], [0.001, -0.003, 12.479], [0.007, 1.355, 14.398], [1.921, 2.72, 14.404], [1.92, 4.073, 12.483], [0.001, 5.438, 0.961], [-0.0, 6.791, 2.882], [1.919, 8.147, 2.88], [1.917, 9.498, 0.955], [0.0, 5.43, 4.8], [0.0, 6.788, 6.721], [1.92, 8.147, 6.721], [1.92, 9.506, 4.801], [0.0, 5.431, 8.642], [-0.0, 6.788, 10.563], [1.92, 8.146, 10.563], [1.92, 9.504, 8.642], [0.001, 5.429, 12.484], [0.007, 6.791, 14.404], [1.92, 8.159, 14.408], [1.92, 9.507, 12.482], [3.841, -0.02, 0.98], [3.842, 1.355, 2.885], [5.762, 2.714, 2.877], [5.764, 4.082, 0.962], [3.841, -0.001, 4.805], [3.841, 1.358, 6.723], [5.761, 2.715, 6.72], [5.761, 4.072, 4.798], [3.841, -0.001, 8.643], [3.841, 1.357, 10.563], [5.761, 2.715, 10.558], [5.761, 4.074, 8.639], [3.84, -0.002, 12.482], [3.834, 1.356, 14.401], [5.761, 2.696, 14.384], [5.761, 4.071, 12.479], [3.84, 5.431, 0.962], [3.841, 6.792, 2.88], [5.763, 8.148, 2.888], [5.765, 9.498, 0.967], [3.841, 5.431, 4.799], [3.841, 6.788, 6.721], [5.761, 8.146, 6.723], [5.761, 9.506, 4.806], [3.84, 5.431, 8.642], [3.841, 6.788, 10.563], [5.761, 8.145, 10.557], [5.761, 9.505, 8.64], [3.839, 5.43, 12.484], [3.833, 6.793, 14.402], [5.762, 8.133, 14.378], [5.761, 9.504, 12.473], [0.025, 0.024, 16.333], [0.011, 1.385, 18.246], [1.924, 2.74, 18.268], [1.923, 4.075, 16.33], [0.031, 0.021, 20.202], [0.011, 1.382, 22.162], [1.901, 2.756, 22.146], [1.917, 4.079, 20.204], [0.026, 5.45, 16.335], [0.012, 6.78, 18.271], [1.922, 8.148, 18.269], [1.921, 9.507, 16.341], [0.004, 5.436, 20.203], [0.011, 6.784, 22.138], [1.925, 8.153, 22.142], [1.941, 9.478, 20.202], [3.816, 0.022, 16.337], [3.829, 1.363, 18.267], [5.758, 2.706, 18.292], [5.759, 4.074, 16.334], [3.813, 10.862, 20.177], [3.831, 1.359, 22.136], [5.782, 2.726, 22.123], [5.766, 4.077, 20.204], [3.814, 5.451, 16.33], [3.83, 6.773, 18.27], [5.761, 8.1, 18.257], [5.761, 9.505, 16.33], [3.837, 5.429, 20.208], [3.831, 6.778, 22.142], [5.758, 8.108, 22.145], [5.74, 9.475, 20.196], [0.024, 0.024, 24.079], [0.01, 1.381, 25.994], [1.923, 2.737, 26.011], [1.921, 4.084, 24.081], [0.029, 0.023, 27.954], [0.003, 1.384, 29.914], [1.9, 2.752, 29.889], [1.917, 4.078, 27.947], [0.027, 5.457, 24.081], [0.012, 6.783, 26.017], [1.921, 8.149, 26.013], [1.918, 9.501, 24.081], [0.003, 5.437, 27.945], [0.004, 6.781, 29.882], [1.925, 8.141, 29.883], [1.941, 9.477, 27.948], [3.817, 0.004, 24.101], [3.83, 1.361, 26.016], [5.758, 2.705, 26.038], [5.762, 4.082, 24.084], [3.814, 10.863, 27.927], [3.837, 1.361, 29.886], [5.781, 2.744, 29.886], [5.766, 4.077, 27.951], [3.814, 5.451, 24.078], [3.83, 6.777, 26.014], [5.762, 8.102, 26.015], [5.765, 9.498, 24.083], [3.839, 5.43, 27.95], [3.838, 6.773, 29.888], [5.758, 8.12, 29.916], [5.74, 9.477, 27.957]]}, "run_times": ["r²SCAN+rVV10 relaxation of a strained layer in VASP, 2 runs (4 to 32 atoms): 40 to 734 s each on 16 vCPUs (AMD EPYC, Intel Xeon).", "r²SCAN and HSE06 levels of a strained layer in VASP, 2 runs (4 to 32 atoms): 31 to 751 s each on 16 vCPUs (AMD EPYC, Intel Xeon).", "r²SCAN levels of a strained layer, without and with spin–orbit coupling, in VASP, 2 runs (4 to 32 atoms): 21 to 277 s each on 16 vCPUs (AMD EPYC, Intel Xeon).", "r²SCAN relaxation of the superlattice in VASP (128 atoms): 416 s on 60 vCPUs (Intel Xeon)."]}